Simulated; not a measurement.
{"formula": "InAlN2", "space_group": "Pmc2_1", "property": "point defect", "of": {"defect": "interstitial Al"}, "method": {"name": "r²SCAN supercell at one k-point, searched from several starting structures in PBEsol, corrected for its size, and set against HSE06's band edges", "program": "VASP 6.6.1, with our DFT code for the band edges and the permittivity, and pydefect 0.10.1 for the correction", "known_error": "This sort of defect wasn't checked systematically, but donors' levels deeper than 0.1 eV were 0.4 eV from measured ones on average, and anion vacancies' 0.6 eV; formation energies were 0.5 eV off for Schottky and Frenkel pairs, nearly all in halides, and a like calculation of neutral oxygen vacancies was 0.8 eV off."}, "notes": ["Charges from +3 to +1 were calculated, in a supercell of 64 atoms whose images lie 10.3 Å apart. There, at one mean-value k-point, away from Γ, VASP relaxed eight defect structures with PBEsol, and then, with r²SCAN, the best at each charge that the defect held. A relaxation stops, often at its first step in the second functional, once it is predicted to gain under 4 meV more in the first or 8 meV in the second, and that gain is counted. One that runs out of steps may have up to 50 meV left. The size correction (after Kumagai and Oba) uses a static permittivity of 9.6 to 11.0 by axis.", "The remaining notes are on the crystal's structure and ground state.", "The gap in r²SCAN is typically 20 to 30% too narrow, by our tests."], "caution": "Some of these results are doubtful; see the notes after them.", "values": {"host_band_gap_eV": 2.5, "stable_charges": [3, 2], "further_charges_may_be_stable": true, "transition_levels": [{"charges": "+3/+2", "above_valence_band_eV": null, "below_conduction_band_eV": null}], "formation_energy_with_fermi_level_at_valence_band_top_eV": {"+3": 0.28, "+2": null}, "formation_energy_with_fermi_level_in_mid_gap_eV": 4.04, "growth_for_these_energies": {"chemical_potentials_from_elements_at_0_K_eV": {"Al": -3.06}, "in_equilibrium_with": ["the phases into which the crystal would decompose, in its place", "elemental In", "solid AlN from the Materials Project"]}}, "structure": {"cell": {"a": 3.294, "b": 5.771, "c": 5.372}, "sites": [["In", "2a", 0, 0.176, 0], ["Al", "2b", 0.5, 0.3394, 0.4984], ["N", "2a", 0, 0.1893, 0.5937], ["N", "2b", 0.5, 0.3659, 0.1484]], "relaxed_in": "r²SCAN", "starting_structure": "an ordered model of a disordered alloy, made by putting other elements into a structure from the Materials Project or the Crystallography Open Database and relaxing it with the learned potential PET-OMat"}, "ground_state": {"method": "r²SCAN", "program": "our DFT code", "energy_above_hull_meV_per_atom": 39, "magnetic_order": "none"}, "notes_on_the_results": {"notes": ["Aligned by the mean electrostatic potential, HSE06's valence-band top lies 0.58 eV below r²SCAN's, and its conduction-band bottom 0.13 eV above r²SCAN's, whose gap is 1.80 eV with the supercell's settings. Unless it is said below, a deep level stays put while those edges move, so its depth changes by that edge's shift.", "The level (+3/+2) isn't settled: at a charge of +2, no state was found that holds its electron, but with a calculated band mass of 0.21 free-electron masses that would be bound too tightly for a hydrogen-like model. It isn't known whether the defect can turn negative.", "At a charge of +3, it has 4 N at 1.93 to 2.18 Å.", "By these energies the crystal can't form from N₂ at 1000 K and 1 bar (−1.03 eV for N), so, of the growths that its competing phases allow, the one that needs the least of that gas is taken, whether or not it is the best. These energies put the crystal 39 meV per atom above its competing phases of other formulas, so it is taken as level with them, which narrows the chemical potentials' range or fixes them. From its element at 0 K, whatever else that would form, it costs 3.06 eV less.", "These further numbers aren't settled. By r²SCAN's own states, at +3, +2 and +1, the metastable (+2/+1) lies 0.18 eV below the conduction-band bottom, and (+3/+2) lies 0.66 eV inside the conduction band.", "Whether a charge more negative than +2 is stable isn't known, since that turns on an energy that this method can't give.", "These numbers aren't settled, and are only for information. With the Fermi level at the valence-band top, the formation energy came out at 2.53 eV or less at a charge of +2, 4.93 eV or less at +1 and 7.41 eV or less at 0. A bound isn't a run's energy, but that of the next charge with a weakly bound carrier added.", "The size correction reaches 2.4 eV, so the energy at a charge of +3 is less sure. Only its likeliest places were calculated, so a lower one may have been missed. Only the nearest neighbours are listed, so longer bonds may be left out. HSE06 often makes so wide a gap too narrow, by a few tenths of an eV or, in the widest, by over 2 eV, so levels may lie further from one edge or both than is given, and one just inside the true gap may be missed. The edges' error also passes into the formation energies of charged states, and of those with a shallow or localised carrier.", "The remaining notes are on the crystal's structure and ground state.", "Another structure of this formula, one from the Materials Project in space group Pna2_1, lies 26 meV per atom below the crystal."]}, "run_times": {"this_property": ["Our DFT code, r²SCAN single point (8 atoms, 90 k-points): 6 s on 4 vCPUs (AMD EPYC).", "Our DFT code, HSE06 single point with band energies (8 atoms, 108 k-points, bands at 2 k-points): 31 s on 16 vCPUs (AMD EPYC).", "Our DFT code, r²SCAN single point with band energies (8 atoms, 250 k-points, bands at 4 k-points): 8 s on 4 vCPUs (AMD EPYC).", "Our DFT code, r²SCAN DFPT Γ-point phonons, permittivity and Born charges with their ground state (8 atoms, 144 k-points, further k-points of its own for the field's response): 22 s on 16 vCPUs (AMD EPYC).", "pydefect, finite-size charge corrections, 11 runs: 2 to 3 s each on 4 vCPUs (AMD EPYC), summing to 26 s.", "Its runs, timed or not, include those on the perfect crystal, and any on an element, but not those behind its hull of competing phases."]}}